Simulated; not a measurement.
{"formula": "Zr3GeO8", "space_group": "I-42m", "property": "point defect", "of": {"defect": "Zr on Ge's site"}, "method": {"name": "r²SCAN supercell at one k-point, searched from several starting structures in PBEsol, relaxed in VASP, given its energies by single points in our DFT code, corrected for its size, and set against HSE06's band edges, with VASP's changes of energy in a larger supercell of 144 atoms", "program": "VASP 6.6.1 for the supercells' structures, with our DFT code for their energies, our DFT code for the band edges and the permittivity, and pydefect 0.10.1 for the correction", "known_error": "This sort of defect wasn't checked systematically, but donors' levels deeper than 0.1 eV were 0.4 eV from measured ones on average, and anion vacancies' 0.6 eV; formation energies were 0.5 eV off for Schottky and Frenkel pairs, nearly all in halides, and a like calculation of neutral oxygen vacancies was 0.8 eV off; those tests had no larger supercell. All those tests but the oxygen vacancies' had VASP's energies for the supercells, and not our DFT code's. The cells weren't relaxed again in our DFT code, which would usually change the energies only slightly."}, "notes": ["Charges from +2 to −2 were calculated, in a supercell of 60 atoms whose images lie 9.5 Å apart. There, at one mean-value k-point, away from Γ, VASP relaxed 17 defect structures with PBEsol, and then, with r²SCAN, the best at each charge that the defect held. A relaxation stops, often at its first step in the second functional, once it is predicted to gain under 4 meV more in the first or 8 meV in the second, and that gain is counted. One that runs out of steps may have up to 50 meV left. The size correction (after Kumagai and Oba) uses a static permittivity of 16 to 27 by axis.", "Where Zr has a partly filled d or f shell, its levels are less sure, since r²SCAN misplaces such a shell.", "The remaining notes are on the crystal's structure and ground state.", "The gap in r²SCAN is typically 20 to 30% too narrow, by our tests."], "caution": "Some of these results are doubtful; see the notes after them.", "values": {"host_band_gap_eV": 5.72, "stable_charges": [2, 0], "further_charges_may_be_stable": true, "transition_levels": [{"charges": "+2/0", "above_valence_band_eV": 0.64, "below_conduction_band_eV": 5.08}], "formation_energy_with_fermi_level_at_valence_band_top_eV": {"+2": -0.53, "0": 0.75}, "formation_energy_with_fermi_level_in_mid_gap_eV": 0.75, "growth_for_these_energies": {"favours_the_defect": "most", "chemical_potentials_from_elements_at_0_K_eV": {"Zr": -5.65, "Ge": 0.0}, "in_equilibrium_with": ["solid ZrO₂ from the Materials Project"]}}, "structure": {"cell": {"a": 5.015, "c": 10.493}, "sites": [["Zr", "2a", 0, 0, 0], ["Zr", "4d", 0, 0.5, 0.25], ["Ge", "2b", 0, 0, 0.5], ["O", "8i", 0.1961, 0.1961, 0.1598], ["O", "8i", 0.2132, 0.2132, 0.4113]], "relaxed_in": "r²SCAN", "starting_structure": "a measured one from the Crystallography Open Database"}, "ground_state": {"method": "r²SCAN", "program": "our DFT code", "energy_above_hull_meV_per_atom": 2, "magnetic_order": "none"}, "notes_on_the_results": {"notes": ["Aligned by the mean electrostatic potential, HSE06's valence-band top lies 0.74 eV below r²SCAN's, and its conduction-band bottom 0.39 eV above r²SCAN's, whose gap is 4.60 eV with the supercell's settings. Unless it is said below, a deep level stays put while those edges move, so its depth changes by that edge's shift.", "The formation energies and levels are from single points in our DFT code with r²SCAN, at the same k-point, on the structures that VASP relaxed: the perfect cell's and the defect's at charges of +2, 0, −1 and −2, and also as the trapped hole distorts it. The elements' energies are our DFT code's too, as the chemical potentials are. The structures, the spins, the orbitals that decide which states count, the changes in the larger supercell and the relaxation that follows a capture are VASP's. So are r²SCAN's own gap and band edges above, and the energy by which the perfect crystal traps a carrier, which therefore compares only roughly with the energies here.", "With r²SCAN, VASP also relaxed the states that are stable or nearly so in a larger supercell, of 144 atoms whose images lie 11.9 Å apart, and corrected them likewise. That changed their energies by +0.03 eV at +2, +0.02 eV at +1 with the hole trapped, 0.00 eV at 0, −0.04 eV at −1 and −0.04 eV at −2. The results include those changes, while the structures, the relaxation that follows a capture and any other state's energy are the first cell's. Counting from the valence-band top, the first cell alone gave (+2/0) at 0.66 eV; (0/−2) at 5.20 eV. Not all of that is settled.", "The level (+2/0) takes more than one electron at once (negative U), and there the charge +1 lies 0.18 eV higher with its hole self-trapped (and its self-interaction taken out).", "At a charge of 0, it has 4 O at 2.00 Å, where Ge had 4 O at 1.78 Å. At a charge of +2, it has 6 O at 1.97 to 2.39 Å, where Ge had 4 O at 1.78 Å, and lies 0.3 Å off the site, and one O atom has moved 1.1 Å off its site. At a charge of −2, it has 5 O at 2.00 to 2.44 Å, where Ge had 4 O at 1.78 Å.", "These energies put the crystal 2 meV per atom above its competing phases of other formulas, which is within the functional's error, so it is taken as level with them, which narrows the chemical potentials' range or fixes them.", "The following capture's numbers are only for information, and aren't settled, since one of its two states is never stable. At a charge of +1 the defect can capture an electron from the conduction-band bottom, which frees 5.26 eV. The atoms then move, and give 1.14 eV to phonons, so the emission peaks at 4.12 eV. Of that relaxation, 0.32 eV is the correction for the cell's size, mostly for the ions' polarisation beyond it. The motion and its forces are only those within the cell. By the forces that set off that motion, the phonons' mean energy is 54 meV, and so the Huang–Rhys factor is 21. That makes the band 0.59 eV wide at half its height in the cold, and 0.66 eV at 300 K. The two states' parabolas cross 3.7 eV up, which is the classical barrier to capture without light. Any error in HSE06's gap passes into these energies. This capture is at the level (+1/0), 0.46 eV above the valence-band top and 5.26 eV below the conduction-band bottom. That isn't among the levels above, since the state at a charge of +1 misses being stable by 0.18 eV where it comes nearest. In that state the hole traps itself. It is shared by two O, which close from 2.68 to 2.37 Å and hold 49% and 28% of its orbital.", "At a charge of −2, but for the move of the conduction-band bottom to HSE06's, electrons are bound hardly more deeply than in the perfect crystal, if at all, and may lie on the host. So that charge isn't counted. Whether a charge more negative than 0 is stable isn't known, since that turns on an energy that this method can't give.", "These numbers aren't settled, and are only for information. With the Fermi level at the valence-band top, the formation energy came out at 6.44 eV at a charge of −1 and 11.11 eV at −2. Counted from the valence-band top, the runs put the level (0/−2) at 5.18 eV.", "With the Fermi level at the valence-band top, the formation energy is 0.29 eV at a charge of +1. By these runs that charge is never stable.", "O₂ is taken as no richer than at 1000 K and 1 bar, and all else is at 0 K. With the Fermi level less than 0.27 eV above the valence-band top its energy is below zero, so it would form until it had pushed the Fermi level back.", "The level (+2/0) lies inside r²SCAN's own valence band, and would leave the gap if it moved with that edge to HSE06's. By this method, but for the move of the valence-band top to HSE06's, the last hole at a charge of +2 is bound hardly more deeply, if at all, than one that traps itself in the perfect crystal, which gains 0.42 eV with its self-interaction avoided. So it may belong or pass to the host, and that charge may not be stable. An electron that might trap itself beside it wasn't sought. This Zr has no valence electron left to give once the defect's charge is 0, so at +2 the further holes are on the host's atoms, some of which may have formed a new bond. Only the nearest neighbours are listed, so longer bonds may be left out. HSE06 often makes so wide a gap too narrow, by a few tenths of an eV or, in the widest, by over 2 eV, so levels may lie further from one edge or both than is given, and one just inside the true gap may be missed. The edges' error also passes into the formation energies of charged states, and of those with a shallow or localised carrier."]}, "run_times": {"this_property": ["Our DFT code, r²SCAN single point, 7 runs: from 4 s (12 atoms, 75 k-points) to 72 s (60 atoms, 1 k-point, spin-polarised, charged cell) on 4 vCPUs, summing to 3.4 min.", "Our DFT code, HSE06 single point with band energies (12 atoms, 75 k-points, bands at 6 k-points): 53 s on 16 vCPUs (AMD EPYC).", "Our DFT code, r²SCAN single point with band energies, 2 runs (12 atoms, 147 k-points): 10 s (bands at 4 k-points) and 24 s (bands at 15 k-points) on 4 vCPUs (Intel Xeon).", "Our DFT code, r²SCAN DFPT Γ-point phonons, permittivity and Born charges with their ground state (12 atoms, 75 k-points, 75-point k-mesh for the density and further k-points of its own for the field's response): 77 s on 4 vCPUs (Intel Xeon Platinum 8488C).", "pydefect, finite-size charge corrections, 27 runs: 2 to 3 s each on 4 vCPUs (Intel Xeon), summing to 55 s.", "Its runs, timed or not, include those on the perfect crystal, and any on an element, but not those behind its hull of competing phases."]}}